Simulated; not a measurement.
{"case": "N in place of Ge or Si at the interface of Ge on Si(001)", "method": "The results below are calculated by density functional theory, and not measured. Each follows the name of its functional. The learned potential PET-MAD relaxed 156 starting structures. From its lowest and displacements of the best, r²SCAN in our DFT code (PAW, 500 eV, Gaussian smearing of 0.1 eV) relaxed 37 to 0.02 eV/Å on a shifted 3×3 k-mesh, and gave the listed sites' values on 7×7. The cell keeps the clean superlattice's size. HSE06, also in our DFT code, ran on the whole cell at r²SCAN's structures. Its value is its difference from r²SCAN on 2×2, added to r²SCAN's. Taking that on 2×2 with another shift instead moves the energies and shifts that are given by up to 0.11 eV. Band edges are the bulk crystal's in the same functional, placed in the cell by the potential at its atoms. A site has spin only where a moment is given, but HSE06 also allows it on the others that have no wide gap. Nothing has spin–orbit coupling.", "check_against_measurements": "Eight partition energies, of B, P and As between Si or Ge and SiGe and of Be and Zn at junctions on GaAs and InP, were compared with values worked out from measured concentrations, after scaling to the measured alloy where that differed. r²SCAN had the preferred side right in all eight and missed them by 0.05 eV (root mean square), and HSE06 by 0.07 eV, against 0.12 eV for guessing no preference. Arsenic was tested only against Ge, and the values on Si are means over two ordered alloys, of which that with 25% Ge gave P no preference. No measurement tested the segregation energies to the interface itself, the shifts, the offsets, any interstitial, any other dopant or host, or any other sort of junction.", "numerical_checks": "In 13 cases at such junctions, r²SCAN single points in VASP came within 0.02 eV of our DFT code's for one segregation energy each and any shift, and a finer k-mesh moved those by up to 0.02 eV. A longer search found no lower site for that energy. In eight more, with Li, Na, Cu, Br, Tl, Pb, Sc and Cd, r²SCAN in VASP came within 0.03 eV.", "limits": "This is one ordered interface at 0 K, with one dopant atom in each cell. It has no steps, dislocations, vacancies, clusters or second phases, which can dominate a real sample, and nothing tests whether so much of the dopant would dissolve.", "interface": "Calculated figures here are r²SCAN's, unless another method is named. The cell is a coherent (001) superlattice of 27 Å of Si and 29 Å of Ge, in the diamond structure, at r²SCAN's lattice constant of Si (a = 5.444 Å). The Ge is compressed by 4.1% in the plane. In r²SCAN the clean cell has a gap of only 0.17 eV on a k-mesh through Γ, so a small shift of the bands can move charge between the layers. The atoms and the period were relaxed in r²SCAN from the ideal lattice's sites. No intermixed or stepped interface was tried, and there are no dislocations.", "definitions": "The segregation energy is that of the cell with N on the lowest site found at the interface, less that with it on the lowest found in one side's interior, both in place of Ge or Si. It is negative where the dopant prefers the interface, which reaches from about 3.6 Å under the boundary to 2.9 Å over it. The boundary is the height at which Si, below, meets Ge. The energies in sites count from that lowest site at the interface. Every cell is neutral and has one dopant, so in an interior too the dopants form a sheet. Its carriers can pass to the other side, 1 to 2 nm away, so that reference isn't a bulk crystal's at a set Fermi level. The shift is the rise that the dopant gives to the bands of Ge against those of Si, from the electrostatic potential at each side's deep atoms, followed along its slope to the boundary. Only one of the cell's two interfaces is doped. An offset is the edge of Ge less that of Si. N was also tried as an interstitial, with DFT only where the potential put that near the lowest. Sites that replace different atoms are compared at the chemical potentials that the crystals Si and Ge set.", "warnings": ["There is no value at a lower density, so how far the results are from a lone dopant's is untested.", "Some of these results are doubtful; see the notes after them."], "dopant_density_in_1e14_per_cm2": 1.69, "segregation_energy_eV": {"from the interior of Si": {"r2SCAN": -0.04, "HSE06": -0.04}, "from the interior of Ge": {"r2SCAN": -0.5, "HSE06": -0.48}}, "band_offset_shift_eV": {"r2SCAN": null, "HSE06": null}, "lowest_site_at_the_interface": {"relaxed_in": "r2SCAN", "place": "the second atomic layer of Si", "sort": "in place of Si", "height_over_the_boundary_A": -1.7, "neighbours": "3 Si at 1.83 to 1.85 Å", "replaces_atom": 73, "moved_off_that_site_A": 0.6, "moment_muB": {"r2SCAN": 0.9}}, "partition_energy_eV": {"inside Ge less inside Si": {"r2SCAN": 0.46, "HSE06": 0.44}}, "band_offsets_eV": {"r2SCAN": {"clean": {"valence": 0.81, "conduction": 0.32}}, "HSE06": {"clean": {"valence": 0.87, "conduction": 0.27}}}, "over_all_sorts_of_site_in_r2SCAN": {"lowest_sort": {"at the interface": "as an interstitial", "inside Si": "as an interstitial", "inside Ge": "in place of Ge"}, "segregation_energy_eV": {"from the interior of Si": -0.06, "from the interior of Ge": -0.72}, "band_offset_shift_eV": 0.03}, "sites": [{"relaxed_in": "r2SCAN", "place": "the interior of Si", "sort": "in place of Si", "height_over_the_boundary_A": -14.6, "neighbours": "3 Si at 1.82 to 1.86 Å", "replaces_atom": 37, "moved_off_that_site_A": 0.5, "moment_muB": {"r2SCAN": 0.9}, "counts_as_the_interface": false, "energy_eV": {"r2SCAN": 0.04, "HSE06": 0.04}}, {"relaxed_in": "r2SCAN", "place": "the interior of Si", "sort": "in place of Si", "height_over_the_boundary_A": -14.3, "neighbours": "4 Si at 2.03 Å", "replaces_atom": 37, "counts_as_the_interface": false, "energy_eV": {"r2SCAN": 0.08}}, {"relaxed_in": "r2SCAN", "place": "the interior of Si", "sort": "as an interstitial", "height_over_the_boundary_A": -14.3, "neighbours": "3 Si at 1.72 to 1.76 Å", "largest_move_of_another_atom_A": 0.7, "moment_muB": {"r2SCAN": 0.9}, "counts_as_the_interface": false, "energy_eV": {"r2SCAN": -0.16}}, {"relaxed_in": "r2SCAN", "place": "the interior of Si", "sort": "as an interstitial", "height_over_the_boundary_A": -14.0, "neighbours": "3 Si at 1.70 to 1.87 Å", "counts_as_the_interface": false, "energy_eV": {"r2SCAN": -0.07}}, {"relaxed_in": "r2SCAN", "place": "the sixth atomic layer of Si", "sort": "in place of Si", "height_over_the_boundary_A": -7.5, "neighbours": "4 Si at 2.03 Å", "replaces_atom": 57, "counts_as_the_interface": false, "energy_eV": {"r2SCAN": 0.08}}, {"relaxed_in": "r2SCAN", "place": "the third atomic layer of Si", "sort": "in place of Si", "height_over_the_boundary_A": -3.8, "neighbours": "3 Si at 1.82 to 1.86 Å", "replaces_atom": 69, "moved_off_that_site_A": 0.6, "moment_muB": {"r2SCAN": 0.9}, "counts_as_the_interface": true, "energy_eV": {"r2SCAN": 0.0, "HSE06": 0.0}, "band_offset_shift_eV": {"r2SCAN": null, "HSE06": null}}, {"relaxed_in": "r2SCAN", "place": "the third atomic layer of Si", "sort": "in place of Si", "height_over_the_boundary_A": -3.4, "neighbours": "4 Si at 2.02 to 2.03 Å", "replaces_atom": 69, "counts_as_the_interface": true, "energy_eV": {"r2SCAN": 0.04}, "band_offset_shift_eV": {"r2SCAN": null}}, {"relaxed_in": "r2SCAN", "place": "the third atomic layer of Si", "sort": "in place of Si", "height_over_the_boundary_A": -3.1, "neighbours": "3 Si at 1.82 to 1.86 Å", "replaces_atom": 69, "moved_off_that_site_A": 0.6, "moment_muB": {"r2SCAN": 0.9}, "counts_as_the_interface": true, "energy_eV": {"r2SCAN": 0.01}, "band_offset_shift_eV": {"r2SCAN": null}}, {"relaxed_in": "r2SCAN", "place": "the interface", "sort": "as an interstitial", "height_over_the_boundary_A": -2.1, "neighbours": "3 Si at 1.72 to 1.76 Å", "largest_move_of_another_atom_A": 0.7, "moment_muB": {"r2SCAN": 1.0}, "counts_as_the_interface": true, "energy_eV": {"r2SCAN": -0.23, "HSE06": -0.27}, "band_offset_shift_eV": {"r2SCAN": 0.03, "HSE06": 0.04}}, {"relaxed_in": "r2SCAN", "place": "the second atomic layer of Si", "sort": "in place of Si", "height_over_the_boundary_A": -1.7, "neighbours": "3 Si at 1.83 to 1.85 Å", "replaces_atom": 73, "moved_off_that_site_A": 0.6, "moment_muB": {"r2SCAN": 0.9}, "counts_as_the_interface": true, "energy_eV": {"r2SCAN": 0.0, "HSE06": 0.0}, "band_offset_shift_eV": {"r2SCAN": null, "HSE06": null}}, {"relaxed_in": "r2SCAN", "place": "the interface", "sort": "as an interstitial", "height_over_the_boundary_A": -1.5, "neighbours": "2 Si at 1.63 to 1.64 Å", "counts_as_the_interface": true, "energy_eV": {"r2SCAN": -0.14}, "band_offset_shift_eV": {"r2SCAN": null}}, {"relaxed_in": "r2SCAN", "place": "the first atomic layer of Si", "sort": "in place of Si", "height_over_the_boundary_A": -0.8, "neighbours": "2 Si at 1.95 Å and 2 Ge at 2.21 Å", "replaces_atom": 77, "counts_as_the_interface": true, "energy_eV": {"r2SCAN": 0.27}, "band_offset_shift_eV": {"r2SCAN": null}}, {"relaxed_in": "r2SCAN", "place": "the interior of Ge", "sort": "in place of Ge", "height_over_the_boundary_A": 13.8, "neighbours": "4 Ge at 2.11 Å", "replaces_atom": 117, "counts_as_the_interface": false, "energy_eV": {"r2SCAN": 0.5, "HSE06": 0.48}}], "change_in_an_electrons_potential_energy": {"about": "In r²SCAN, with the dopant on that lowest site: the median over the other atoms in slices of 4 Å, against the deep atoms of Si.", "height_over_the_boundary_A": [-26, -22, -18, -14, -10, -6, -2, 2, 7, 10, 14, 18, 22, 25, 28], "eV": [-0.08, -0.06, -0.03, -0.01, 0.02, 0.05, 0.1, -0.02, -0.08, -0.1, -0.12, -0.12, -0.11, -0.1, -0.09]}, "why_null": ["For r²SCAN's shift, HSE06's shift and a shift in sites: the doped cell has a partly filled band or bent bands, so that the shift depends on where it's read."], "structures": {"about": "Cartesian positions in Å, both relaxed in r²SCAN. The doped one has the lowest site at the interface, and began from PET-MAD's relaxed structure. Atoms count from 1.", "cell": [[7.6995, 0.0, 0.0], [0.0, 7.6995, 0.0], [0.0, 0.0, 56.3538]], "boundary_z": 27.24, "clean": ["Si -0.001 0.001 0.698", "Si -0.001 3.850 0.698", "Si 3.849 0.000 0.698", "Si 3.849 3.850 0.699", "Si 1.924 0.000 2.054", "Si 1.924 3.850 2.054", "Si 5.774 0.000 2.054", "Si 5.774 3.850 2.054", "Si 1.924 1.925 3.415", "Si 1.924 5.775 3.416", "Si 5.774 1.925 3.415", "Si 5.774 5.775 3.416", "Si -0.001 1.925 4.776", "Si -0.001 5.775 4.776", "Si 3.849 1.925 4.776", "Si 3.849 5.775 4.776", "Si -0.001 0.000 6.136", "Si -0.001 3.850 6.136", "Si 3.849 0.000 6.137", "Si 3.849 3.850 6.136", "Si 1.924 0.000 7.497", "Si 1.924 3.850 7.497", "Si 5.774 0.001 7.497", "Si 5.774 3.850 7.497", "Si 1.924 1.925 8.858", "Si 1.924 5.775 8.857", "Si 5.774 1.926 8.857", "Si 5.774 5.775 8.857", "Si -0.001 1.925 10.218", "Si -0.001 5.775 10.218", "Si 3.849 1.925 10.218", "Si 3.849 5.775 10.218", "Si -0.001 0.000 11.578", "Si -0.001 3.850 11.578", "Si 3.849 0.000 11.578", "Si 3.849 3.850 11.578", "Si 1.924 0.000 12.939", "Si 1.924 3.850 12.939", "Si 5.774 0.000 12.939", "Si 5.774 3.850 12.939", "Si 1.924 1.925 14.299", "Si 1.924 5.775 14.299", "Si 5.774 1.925 14.299", "Si 5.774 5.775 14.299", "Si -0.001 1.925 15.660", "Si -0.001 5.774 15.660", "Si 3.849 1.925 15.660", "Si 3.849 5.775 15.660", "Si -0.001 0.000 17.020", "Si -0.001 3.850 17.020", "Si 3.849 0.000 17.020", "Si 3.849 3.850 17.020", "Si 1.924 0.000 18.381", "Si 1.924 3.850 18.381", "Si 5.774 0.000 18.381", "Si 5.774 3.850 18.381", "Si 1.925 1.925 19.741", "Si 1.924 5.775 19.741", "Si 5.774 1.925 19.741", "Si 5.774 5.775 19.741", "Si 0.000 1.924 21.102", "Si -0.001 5.774 21.102", "Si 3.850 1.924 21.102", "Si 3.849 5.774 21.101", "Si -0.001 -0.001 22.462", "Si -0.001 3.849 22.462", "Si 3.849 -0.001 22.462", "Si 3.849 3.849 22.462", "Si 1.924 -0.001 23.822", "Si 1.924 3.849 23.823", "Si 5.773 0.000 23.822", "Si 5.774 3.849 23.823", "Si 1.924 1.924 25.184", "Si 1.925 5.774 25.184", "Si 5.774 1.924 25.184", "Si 5.774 5.774 25.184", "Si -0.001 1.924 26.540", "Si 0.000 5.774 26.540", "Si 3.849 1.924 26.540", "Si 3.849 5.774 26.540", "Ge -0.002 -0.001 27.943", "Ge -0.001 3.849 27.943", "Ge 3.848 -0.001 27.943", "Ge 3.849 3.849 27.943", "Ge 1.923 0.000 29.405", "Ge 1.924 3.849 29.405", "Ge 5.773 -0.001 29.405", "Ge 5.774 3.850 29.404", "Ge 1.925 1.925 30.861", "Ge 1.925 5.774 30.861", "Ge 5.775 1.925 30.861", "Ge 5.775 5.774 30.861", "Ge 0.000 1.925 32.319", "Ge 0.000 5.775 32.319", "Ge 3.850 1.925 32.318", "Ge 3.850 5.774 32.319", "Ge -0.001 0.000 33.777", "Ge -0.001 3.850 33.777", "Ge 3.849 0.000 33.776", "Ge 3.848 3.849 33.777", "Ge 1.924 0.001 35.235", "Ge 1.924 3.850 35.235", "Ge 5.774 0.000 35.235", "Ge 5.774 3.850 35.235", "Ge 1.925 1.925 36.694", "Ge 1.924 5.775 36.692", "Ge 5.775 1.925 36.693", "Ge 5.774 5.775 36.693", "Ge 0.000 1.924 38.151", "Ge -0.001 5.775 38.151", "Ge 3.850 1.926 38.151", "Ge 3.849 5.775 38.151", "Ge 0.000 0.000 39.610", "Ge -0.001 3.850 39.609", "Ge 3.849 0.001 39.609", "Ge 3.849 3.851 39.609", "Ge 1.925 0.001 41.067", "Ge 1.924 3.851 41.067", "Ge 5.774 0.000 41.067", "Ge 5.774 3.850 41.067", "Ge 1.924 1.926 42.525", "Ge 1.924 5.775 42.525", "Ge 5.774 1.925 42.525", "Ge 5.774 5.774 42.526", "Ge -0.001 1.926 43.983", "Ge -0.001 5.775 43.983", "Ge 3.849 1.925 43.983", "Ge 3.849 5.775 43.983", "Ge 0.000 0.001 45.441", "Ge 0.000 3.850 45.441", "Ge 3.850 0.000 45.441", "Ge 3.850 3.850 45.442", "Ge 1.925 0.000 46.899", "Ge 1.925 3.849 46.899", "Ge 5.775 0.001 46.899", "Ge 5.775 3.851 46.900", "Ge 1.924 1.925 48.357", "Ge 1.924 5.774 48.357", "Ge 5.773 1.926 48.357", "Ge 5.774 5.776 48.357", "Ge -0.001 1.925 49.815", "Ge 0.000 5.775 49.816", "Ge 3.849 1.925 49.816", "Ge 3.849 5.775 49.815", "Ge 0.000 0.001 51.274", "Ge 0.000 3.850 51.273", "Ge 3.850 0.000 51.273", "Ge 3.850 3.851 51.273", "Ge 1.925 0.001 52.732", "Ge 1.925 3.850 52.731", "Ge 5.775 0.000 52.731", "Ge 5.775 3.850 52.731", "Ge 1.924 1.926 54.187", "Ge 1.924 5.775 54.187", "Ge 5.774 1.925 54.187", "Ge 5.774 5.775 54.187", "Ge -0.001 1.925 55.649", "Ge -0.001 5.775 55.649", "Ge 3.849 1.925 55.649", "Ge 3.849 5.775 55.649"], "doped": ["Si 0.000 0.009 0.682", "Si 0.000 3.859 0.682", "Si 3.850 0.009 0.682", "Si 3.850 3.859 0.682", "Si 1.925 0.017 2.042", "Si 1.925 3.867 2.041", "Si 5.775 0.017 2.042", "Si 5.775 3.867 2.041", "Si 1.925 1.945 3.407", "Si 1.925 5.794 3.407", "Si 5.775 1.945 3.407", "Si 5.775 5.794 3.407", "Si 0.000 1.954 4.772", "Si 0.000 5.803 4.771", "Si 3.850 1.954 4.772", "Si 3.850 5.803 4.771", "Si 0.000 0.031 6.135", "Si 0.000 3.881 6.136", "Si 3.850 0.031 6.135", "Si 3.850 3.881 6.136", "Si 1.925 0.039 7.499", "Si 1.925 3.890 7.500", "Si 5.775 0.039 7.499", "Si 5.775 3.890 7.502", "Si 1.925 1.966 8.863", "Si 1.925 5.818 8.864", "Si 5.775 1.966 8.864", "Si 5.775 5.819 8.866", "Si 0.001 1.974 10.227", "Si 0.001 5.827 10.229", "Si 3.849 1.974 10.227", "Si 3.849 5.827 10.229", "Si 0.002 0.055 11.596", "Si 0.000 3.902 11.589", "Si 3.848 0.055 11.596", "Si 3.850 3.902 11.589", "Si 1.925 0.067 12.965", "Si 1.925 3.912 12.952", "Si 5.775 0.062 12.957", "Si 5.775 3.909 12.952", "Si 1.925 2.000 14.329", "Si 1.925 5.835 14.319", "Si 5.775 1.990 14.320", "Si 5.775 5.835 14.315", "Si -0.005 2.006 15.691", "Si -0.002 5.841 15.680", "Si 3.855 2.006 15.691", "Si 3.852 5.841 15.680", "Si 0.001 0.071 17.034", "Si -0.011 3.932 17.064", "Si 3.849 0.071 17.034", "Si 3.861 3.932 17.064", "Si 1.925 0.065 18.395", "Si 1.925 3.923 18.411", "Si 5.775 0.087 18.390", "Si 5.775 3.963 18.457", "Si 1.925 1.986 19.754", "Si 1.925 5.850 19.771", "Si 5.775 1.995 19.763", "Si 5.775 5.920 19.821", "Si 0.005 1.987 21.115", "Si 0.034 5.904 21.170", "Si 3.845 1.987 21.115", "Si 3.816 5.904 21.170", "Si 0.066 0.131 22.575", "Si -0.020 3.917 22.439", "Si 3.784 0.131 22.575", "Si 3.870 3.917 22.439", "Si 1.925 0.228 24.109", "Si 1.925 4.024 23.690", "Si 5.775 0.001 23.804", "Si 5.775 3.829 23.814", "N 1.924 1.452 25.463", "Si 1.924 5.814 25.144", "Si 5.775 1.884 25.167", "Si 5.774 5.752 25.154", "Si 0.315 1.741 26.338", "Si 0.013 5.685 26.486", "Si 3.534 1.741 26.337", "Si 3.836 5.685 26.486", "Ge 0.033 -0.081 27.855", "Ge 0.104 3.676 27.758", "Ge 3.816 -0.081 27.855", "Ge 3.745 3.676 27.758", "Ge 1.925 -0.106 29.348", "Ge 1.925 3.766 29.341", "Ge 5.774 -0.069 29.267", "Ge 5.774 3.630 29.135", "Ge 1.924 1.831 30.776", "Ge 1.925 5.677 30.796", "Ge 5.774 1.825 30.750", "Ge 5.774 5.610 30.618", "Ge -0.006 1.833 32.219", "Ge -0.047 5.659 32.177", "Ge 3.854 1.834 32.219", "Ge 3.896 5.659 32.177", "Ge -0.025 -0.111 33.651", "Ge -0.013 3.760 33.674", "Ge 3.873 -0.111 33.651", "Ge 3.862 3.761 33.674", "Ge 1.924 -0.107 35.096", "Ge 1.924 3.773 35.122", "Ge 5.774 -0.087 35.142", "Ge 5.774 3.764 35.148", "Ge 1.924 1.830 36.566", "Ge 1.924 5.693 36.593", "Ge 5.774 1.839 36.604", "Ge 5.774 5.692 36.605", "Ge 0.010 1.847 38.051", "Ge 0.002 5.702 38.061", "Ge 3.839 1.846 38.051", "Ge 3.846 5.702 38.061", "Ge 0.003 -0.070 39.523", "Ge 0.005 3.775 39.518", "Ge 3.846 -0.070 39.524", "Ge 3.844 3.775 39.518", "Ge 1.924 -0.061 40.990", "Ge 1.924 3.788 40.989", "Ge 5.774 -0.059 40.984", "Ge 5.774 3.784 40.978", "Ge 1.924 1.867 42.453", "Ge 1.924 5.715 42.452", "Ge 5.774 1.867 42.450", "Ge 5.774 5.714 42.444", "Ge -0.001 1.877 43.915", "Ge -0.003 5.726 43.913", "Ge 3.850 1.877 43.915", "Ge 3.852 5.726 43.913", "Ge -0.002 -0.046 45.378", "Ge -0.001 3.805 45.379", "Ge 3.851 -0.046 45.378", "Ge 3.850 3.805 45.379", "Ge 1.925 -0.036 46.841", "Ge 1.925 3.816 46.842", "Ge 5.774 -0.035 46.843", "Ge 5.774 3.815 46.844", "Ge 1.925 1.893 48.306", "Ge 1.925 5.743 48.307", "Ge 5.774 1.893 48.307", "Ge 5.774 5.743 48.308", "Ge 0.000 1.904 49.771", "Ge 0.000 5.754 49.771", "Ge 3.849 1.904 49.771", "Ge 3.849 5.754 49.771", "Ge 0.000 -0.018 51.235", "Ge 0.000 3.831 51.235", "Ge 3.849 -0.018 51.235", "Ge 3.849 3.831 51.235", "Ge 1.925 -0.008 52.699", "Ge 1.925 3.842 52.699", "Ge 5.774 -0.008 52.699", "Ge 5.774 3.842 52.698", "Ge 1.925 1.920 54.161", "Ge 1.925 5.770 54.161", "Ge 5.775 1.920 54.161", "Ge 5.775 5.770 54.160", "Ge 0.000 1.931 55.628", "Ge 0.000 5.781 55.628", "Ge 3.850 1.931 55.628", "Ge 3.850 5.781 55.628"]}, "notes_on_the_results": {"warnings": ["At the interface r²SCAN puts N 0.23 eV lower as an interstitial, so the main values aren't those of its lowest site.", "Inside Si, r²SCAN puts N 0.21 eV lower as an interstitial, so the main value from there isn't counted from its lowest site."]}, "run_times": ["r²SCAN relaxation in our DFT code, 40 runs (160 to 161 atoms): 106 to 531 s each on 16 vCPUs (AMD EPYC).", "search of the dopant's sites with the learned potential PET-MAD (160 atoms): 566 s on 16 vCPUs (AMD EPYC).", "r²SCAN single point in our DFT code, 28 runs (2 to 161 atoms): 4 to 405 s each on 16 vCPUs (AMD EPYC).", "r²SCAN relaxation in our DFT code, 6 runs (160 to 161 atoms): 265 to 401 s each on 32 vCPUs (AMD EPYC).", "r²SCAN single point in our DFT code, 6 runs (160 to 161 atoms): 574 to 2,037 s each on 60 vCPUs (AMD EPYC, Intel Xeon).", "r²SCAN single point in our DFT code, 8 runs (160 to 161 atoms): 173 to 391 s each on 32 vCPUs (AMD EPYC).", "run in our DFT code that needed a larger machine, 3 runs (160 atoms): 782 to 945 s each on 60 vCPUs (Intel Xeon).", "HSE06 single point in our DFT code, 11 runs (160 to 161 atoms): 86 to 522 s each on 32 vCPUs (AMD EPYC, Intel Xeon).", "run in our DFT code that needed a larger machine, 2 runs (160 atoms): 493 to 536 s each on 32 vCPUs (AMD EPYC).", "HSE06 single point in our DFT code, 2 runs (160 atoms): 729 to 920 s each on 60 vCPUs (AMD EPYC, Intel Xeon).", "HSE06 single point in our DFT code, 2 runs (2 atoms): 7 to 8 s each on 16 vCPUs (AMD EPYC).", "r²SCAN band edges of a bulk crystal in our DFT code, 4 runs (2 atoms): 4 to 6 s each on 16 vCPUs (AMD EPYC).", "HSE06 band edges of a bulk crystal in our DFT code, 2 runs (2 atoms): 6 to 8 s each on 16 vCPUs (AMD EPYC)."]}